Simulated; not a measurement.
{"formula": "La2HgOsO8", "space_group": "C2/m", "property": "spin–orbit splittings at the band edges", "method": {"name": "r²SCAN with spin–orbit coupling", "program": "dft", "known_error": "In our tests on 11 semiconductors with no atom heavier than tellurium, r²SCAN's split-off energies were typically 5% under the measured ones (in Carrier and Wei, arXiv:cond-mat/0403409), while its gaps are usually too narrow, and its spin splittings have had only one test against measurement (Sakano et al., arXiv:1205.3005)."}, "notes": ["The bands, and so the gap, were made self-consistent with spin–orbit coupling, with no atom moved.", "The crystal has an inversion, which with time reversal keeps every level twofold, so no band's spins are split.", "Coordinates of k are in the reciprocal axes of the conventional cell.", "The remaining notes are on the crystal's structure and ground state.", "The gap in r²SCAN is typically 20 to 30% too narrow, by our tests."], "values": {"r²SCAN_gap_without_the_coupling_eV": 1.15, "r²SCAN_gap_with_the_coupling_eV": 1.09, "valence_top_at": "Γ", "conduction_bottom_at": "zone-boundary point k = (0.5, 0.5, −0.5)", "valence_spin_splitting_meV": 0, "valence_spin_splitting_coefficient_α_eV_Å": 0, "conduction_spin_splitting_meV": 0, "conduction_spin_splitting_coefficient_α_eV_Å": 0}, "structure": {"cell": {"a": 6.559, "b": 7.098, "c": 7.758, "beta": 95.07}, "sites": [["La", "4i", 0.4466, 0, 0.7496], ["Hg", "2a", 0, 0, 0], ["Os", "2c", 0, 0, 0.5], ["O", "4i", 0.2697, 0, 0.4539], ["O", "4i", 0.3015, 0, 0.019], ["O", "8j", 0.0622, 0.1798, 0.6703]], "relaxed_in": "r²SCAN", "starting_structure": "a calculated one from the Alexandria database"}, "ground_state": {"method": "r²SCAN", "program": "dft", "energy_above_hull_meV_per_atom": 24, "magnetic_order": "none"}, "notes_on_the_results": {"notes": ["Without the coupling, neither edge is a threefold level that lies clear of the other bands, so no split-off energy is given."]}, "run_times": {"this_property": ["r²SCAN+SOC single point with band energies (12 atoms, 75 k-points, with a search for the band edges over many further k-points): 11 s on 16 vCPUs (Intel Xeon)."]}}